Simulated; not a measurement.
{"series": "Guests making the same hops into vacancies of amorphous W₃₆Si₁₄N₅₀, in which only the guest changes", "guest": "Na", "host": "amorphous W₃₆Si₁₄N₅₀", "what": "One Na atom on a site of W, hopping into a vacancy of that site's element beside it. A real glass needn't diffuse by vacancies, which can close up, above all when it's warm.", "method": "Plane-wave PAW DFT in our DFT code, in neutral cells at the host's own lattice, with a Gaussian smearing of 0.1 eV and no vibrational terms. r²SCAN relaxed the atoms to about 0.025 eV/Å, and ran climbing-image elastic bands to 0.06, at the one k-point (¼, ¼, ¼) and without the program's default test that a top has only one unstable direction. Its energies are single points with a search for lower electronic states, on a shifted 2×2×2 mesh, with a smooth cutoff centred on 510 eV, and are extrapolated to no smearing. PBEsol and RPBE have the same structures, scaled to the host's volume in that functional, with no relaxation or search of their own, so a very low barrier can come out negative. They start from r²SCAN's state, or for a foreign guest from V to Ni afresh, with a moment on it.", "search": "The learned potential PET-MAD-S 1.6 tried 24 random vacancies, each with up to three of its nearest like atoms. 24 stayed open at both ends of a hop with a barrier, and each took its easiest such hop. r²SCAN ran 12 of them for the host's own atom, and these are among those that it confirmed. So they aren't a fair sample of all its sites, and probably favour that atom over a guest. A guest starts from that atom's band. The potential also relaxed three bowed paths for it, and r²SCAN ran the lowest that went another way, if that was about as low. Other neighbours' hops, and the vacancy's way back round the guest, weren't tried.", "definitions": "The substitution energy is that of exchanging a host atom for the guest, with both elements as reservoirs. It and the binding count from any lower state to which the host relaxed once its atom was put back (host_settled_by_eV). A vacancy's formation energy is against its own element too. The binding is positive where the guest makes the vacancy cheaper to form. The barrier is the path's top over its start. The activation over the host's own atom is the guest's barrier, less that atom's on the same hop and less the binding. An element's reference is its crystal, relaxed in each functional: body-centred cubic Na; body-centred cubic W. A rate is (kT/h) exp(−barrier/kT), with that prefactor assumed, for a guest that is already at the start. It ignores the hop back, and so is no rate of diffusion. Neighbours lie within 0.45 Å of the sum of the two covalent radii. Charges and volumes are Bader's, and are null where the program warned of unstable basins at or beside the guest, and for Be, whose charges proved erratic. Moments are Hirshfeld's, and in a host that is otherwise no magnet a small one on the cell alone may be an artefact. atoms_near lists those within 3.6 Å of the guest, by their x, y and z from it in Å. band is at the one k-point, and gives each image's distance of the guest from its start in Å, and its energy in eV. Of the other bands, an unfinished one was usually stopped as too high, so its top is no saddle, and one to no well ends under 0.05 eV below its top. band's_warnings are the program's own codes. estimated_change_at_a_relaxed_volume_eV comes from the pressures and the bulk modulus, and isn't included in any value.", "lab_check": "This sort of host hasn't been checked. In metallic glasses, changes between guests in the main method's mean activation over the host's own atom missed those in measured activation energies of diffusion by 105% of their size.", "known_errors": "Sites differ, and one guest's barriers in one host scatter by a median 60% of their mean. A missed path leaves a barrier too high. Twice as many bowed paths from another seed moved 48 barriers by a mean of 0.000 eV (0.0% of their mean size). Going from the one k-point to the mesh moved 1309 barriers of voids and vacancies by a mean of 0.05 eV (5% of their mean size), and a 3×3×3 mesh then moved 16 voids' barriers by a mean of 0.02 eV (1% of their mean size). VASP's r²SCAN, on the same structures, differed from 23 barriers by a mean of 0.005 eV (0.5% of their mean size). The test of a top's order left 13 voids' barriers unchanged, 12 of them in metallic glasses. Three more, in trial cells of nitrides, gave no comparison, as the repeat found a lower start. No larger cell was tried.", "the_host": {"cells": "3 periodic cells with no surface, chosen from four or five for a low energy and no strong Bragg peak, though so small a cell can be partly ordered or demixed. Learned potentials quenched them from the melt (NEP89, under 1 GPa, at about 100 K/ps; PET-MAD-S 1.6 at about 200 K/ps), with springs to keep hot anions from pairing. The learned PET-MAD-S 1.6 annealed each briefly and kept whichever of 410 or more local disturbances, swaps of unlike atoms among them, lowered it, and r²SCAN relaxed it to about zero stress. Such a glass can still settle further, and a deposited film can be more porous, less pure or crystalline.", "atoms_in_a_cell": {"N": 56, "Si": 16, "W": 40}, "in_r²SCAN_without_spin": {"density_g_cm3": 10.64, "one_cell's_rough_bulk_modulus_GPa": 210, "states_at_the_Fermi_level_per_eV_and_atom": 0.23}}, "over_the_hops": {"on_W_sites": {"substitution_energy_eV": {"count": 4, "mean": {"r²SCAN": -0.11, "PBEsol": 0.36, "RPBE": 0.09}, "r²SCAN's_range": [-1.19, 0.62], "r²SCAN's_standard_error": 0.41, "methods'_agreement_beyond_0.05_eV": {"on_each_member's_sign": {"agree": 3, "disagree": 1}, "on_each_pair's_order": {"agree": 6, "disagree": 0}}}, "barrier_eV": {"count": 2, "mean": {"r²SCAN": 0.94, "PBEsol": 0.88, "RPBE": 0.81}, "r²SCAN's_range": [0.63, 1.25], "r²SCAN's_standard_error": 0.31, "methods'_agreement_beyond_0.05_eV": {"on_each_member's_sign": {"agree": 2, "disagree": 0}, "on_each_pair's_order": {"agree": 1, "disagree": 0}}}, "activation_over_the_host's_own_atom_eV": {"count": 1, "mean": {"r²SCAN": -0.9, "PBEsol": -1.05, "RPBE": -0.85}, "methods'_agreement_beyond_0.05_eV": {"on_each_member's_sign": {"agree": 1, "disagree": 0}}}}}, "hops": [{"hop": 1, "cell": 1, "between_sites_of": "W", "no_barrier": "From both sites the guest relaxed to within 1 Å of one place, so it makes no hop between them.", "left_the_site": "With no vacancy beside it, the guest slid 1.7 Å off the site.", "no_binding": "The guest's places with and without the vacancy are 3.7 Å apart, so the difference between two sites would count as binding.", "doubts": ["At the start, the guest lies over 1 Å from its place in the hop of the host's own atom."], "substitution_energy_eV": {"r²SCAN": -1.19, "PBEsol": -0.8, "RPBE": -0.95}, "in_r²SCAN": {"with_no_vacancy": {"distance_from_the_site_Å": 1.7, "neighbours": {"N": {"count": 5, "shortest_Å": 2.26, "mean_Å": 2.47}, "Si": {"count": 3, "shortest_Å": 2.81, "mean_Å": 2.95}, "W": {"count": 8, "shortest_Å": 3.1, "mean_Å": 3.34}}, "charge_e": 0.84, "volume_Å³": 7.6, "moment_μB": 0.0}, "at_the_start": {"neighbours": {"N": {"count": 4, "shortest_Å": 2.33, "mean_Å": 2.39}, "Si": {"count": 3, "shortest_Å": 2.72, "mean_Å": 3.0}, "W": {"count": 5, "shortest_Å": 3.1, "mean_Å": 3.34}}, "charge_e": 0.84, "volume_Å³": 7.9, "moment_μB": 0.0, "atoms_near": "N 1.77 0.39 -1.46; N 1.34 1.36 1.37; N -1.81 0.44 -1.43; N -1.61 1.08 1.61; Si 1.08 0.20 2.49; N -2.86 -1.11 0.34; Si 3.04 -0.31 -0.52; W -0.94 -1.42 -2.60; W -2.97 0.90 0.21; Si 1.24 -2.31 -1.78; Si -1.16 1.50 -2.61; Si 1.78 1.99 -1.96; W -1.50 -0.39 2.97; N 0.12 2.55 -2.19; W -1.94 -2.73 0.95; Si 2.56 2.36 0.81"}}}, {"hop": 2, "cell": 1, "between_sites_of": "W", "barrier_eV": {"r²SCAN": 1.25, "PBEsol": 1.14, "RPBE": 1.05}, "end_over_start_eV": {"r²SCAN": 1.12, "PBEsol": 1.01, "RPBE": 1.01}, "substitution_energy_eV": {"r²SCAN": -0.29, "PBEsol": 0.36, "RPBE": -0.13}, "activation_over_the_host's_own_atom_eV": {"r²SCAN": -0.9, "PBEsol": -1.05, "RPBE": -0.85}, "log10_of_the_hop's_rate_per_s": {"100 °C": {"r²SCAN": -4.0, "PBEsol": -2.5, "RPBE": -1.3, "spread": 2.7}, "400 °C": {"r²SCAN": 3.8, "PBEsol": 4.6, "RPBE": 5.3, "spread": 1.5}}, "in_r²SCAN": {"with_no_vacancy": {"distance_from_the_site_Å": 0.2, "neighbours": {"N": {"count": 4, "shortest_Å": 2.17, "mean_Å": 2.23}, "Si": {"count": 1, "shortest_Å": 2.84, "mean_Å": 2.84}, "W": {"count": 9, "shortest_Å": 2.9, "mean_Å": 3.34}}, "charge_e": 0.83, "volume_Å³": 7.1, "moment_μB": 0.0}, "at_the_start": {"neighbours": {"N": {"count": 5, "shortest_Å": 2.21, "mean_Å": 2.3}, "Si": {"count": 1, "shortest_Å": 2.98, "mean_Å": 2.98}, "W": {"count": 8, "shortest_Å": 2.98, "mean_Å": 3.33}}, "charge_e": 0.84, "volume_Å³": 7.1, "moment_μB": 0.0, "cell's_moment_μB": 0.5, "atoms_near": "N -2.09 0.42 -0.58; N 1.92 1.01 0.68; N -0.05 -2.26 -0.31; N 0.36 1.49 -1.71; N -1.32 0.08 2.05; N 1.72 -1.58 1.72; W 0.44 -0.49 2.91; Si 2.84 0.54 -0.75; W -0.12 -2.20 -2.22; N -1.30 -0.70 -2.77; W -1.44 1.33 -2.60; W -2.95 0.93 1.03; Si 2.87 -0.19 1.69; Si 1.73 2.69 1.00; W 0.33 -3.09 1.27; W 1.69 0.59 -2.99; N 0.49 2.79 2.15; W -2.95 -1.11 -1.68"}, "at_the_top": {"neighbours": {"N": {"count": 4, "shortest_Å": 2.14, "mean_Å": 2.27}, "W": {"count": 7, "shortest_Å": 2.88, "mean_Å": 3.17}}, "charge_e": 0.83, "volume_Å³": 7.4, "moment_μB": 0.0, "atoms_near": "N 1.16 -1.63 -0.77; N -1.21 1.50 -0.92; N -0.44 1.15 1.84; N -1.99 -1.42 -0.85; W 1.45 0.56 2.42; W 1.36 -2.28 1.15; N -0.76 -2.35 1.58; W -2.05 2.07 0.68; W 0.87 -1.28 -2.56; W -2.15 -0.04 -2.10; N 2.71 -0.61 1.28; N -0.36 0.23 -3.07; N 2.68 2.03 0.24"}, "moving_most_across_the_top": "the guest", "at_the_end": {"neighbours": {"N": {"count": 5, "shortest_Å": 2.2, "mean_Å": 2.24}, "W": {"count": 8, "shortest_Å": 2.8, "mean_Å": 3.07}}, "charge_e": 0.82, "volume_Å³": 6.6, "moment_μB": 0.0, "cell's_moment_μB": 0.4}, "jump_Å": 2.22, "neighbours_left_behind": 6, "other_atoms_that_moved_over_1_Å": [], "band": [[0.0, 0.0], [0.1, 0.06], [0.2, 0.23], [0.3, 0.35], [0.7, 0.7], [1.0, 0.98], [1.4], [1.8, 1.07], [2.1, 0.99], [2.2, 1.02], [2.2, 1.04]], "band's_warnings": ["neb_end_point"], "moved_with_spin": false, "rise_in_the_cell's_pressure_from_start_to_top_GPa": 0.53, "estimated_change_at_a_relaxed_volume_eV": {"barrier": -0.02}}}, {"hop": 3, "cell": 2, "between_sites_of": "W", "no_binding": "Beside the vacancy the guest led to an arrangement that is lower for the host's own atom too, and that gain would count as binding.", "barrier_eV": {"r²SCAN": 0.63, "PBEsol": 0.62, "RPBE": 0.57}, "end_over_start_eV": {"r²SCAN": -0.77, "PBEsol": -0.65, "RPBE": -0.66}, "substitution_energy_eV": {"r²SCAN": 0.42, "PBEsol": 0.84}, "log10_of_the_hop's_rate_per_s": {"100 °C": {"r²SCAN": 4.4, "PBEsol": 4.5, "RPBE": 5.1, "spread": 0.7}, "400 °C": {"r²SCAN": 8.4, "PBEsol": 8.5, "RPBE": 8.8, "spread": 0.4}}, "in_r²SCAN": {"with_no_vacancy": {"distance_from_the_site_Å": 0.2, "neighbours": {"N": {"count": 4, "shortest_Å": 2.25, "mean_Å": 2.35}, "Si": {"count": 3, "shortest_Å": 2.67, "mean_Å": 2.8}, "W": {"count": 7, "shortest_Å": 2.82, "mean_Å": 3.09}}, "charge_e": 0.79, "volume_Å³": 6.7, "moment_μB": 0.0}, "at_the_start": {"neighbours": {"N": {"count": 3, "shortest_Å": 2.06, "mean_Å": 2.24}, "Si": {"count": 3, "shortest_Å": 2.57, "mean_Å": 2.79}, "W": {"count": 5, "shortest_Å": 2.84, "mean_Å": 3.09}}, "charge_e": 0.8, "volume_Å³": 7.0, "moment_μB": 0.0, "atoms_near": "N 1.25 -1.24 1.07; N 0.01 0.92 -2.14; N -0.20 -1.72 -1.57; Si -1.43 2.01 0.74; Si 0.63 -0.65 -2.53; W -2.64 -0.38 0.99; N 1.26 1.42 2.17; W 0.07 2.67 -1.32; W 2.56 -1.61 -0.35; Si -1.85 -1.89 -1.64; N -2.36 -2.14 0.07; W 1.76 2.63 0.75; W 2.73 0.02 1.94; N 2.39 -0.73 -2.24; N 2.12 2.45 -1.31"}, "at_the_top": {"neighbours": {"N": {"count": 2, "shortest_Å": 1.98, "mean_Å": 2.12}, "Si": {"count": 1, "shortest_Å": 2.48, "mean_Å": 2.48}, "W": {"count": 8, "shortest_Å": 2.66, "mean_Å": 3.31}}, "charge_e": 0.81, "volume_Å³": 7.8, "moment_μB": 0.0}, "moving_most_across_the_top": "the guest", "at_the_end": {"neighbours": {"N": {"count": 4, "shortest_Å": 2.18, "mean_Å": 2.39}, "Si": {"count": 1, "shortest_Å": 3.03, "mean_Å": 3.03}, "W": {"count": 7, "shortest_Å": 3.02, "mean_Å": 3.13}}, "charge_e": 0.83, "volume_Å³": 7.6, "moment_μB": 0.0}, "jump_Å": 2.71, "neighbours_left_behind": 7, "other_atoms_that_moved_over_1_Å": [], "band": [[0.0, 0.0], [0.3, 0.12], [0.7, 0.47], [1.1, 0.62], [1.6, 0.35], [2.0, -0.25], [2.4], [2.7, -0.77]], "other_bands'_tops_eV": ["0.62"], "moved_with_spin": false, "rise_in_the_cell's_pressure_from_start_to_top_GPa": 0.35, "estimated_change_at_a_relaxed_volume_eV": {"barrier": -0.03}}}, {"hop": 4, "cell": 3, "between_sites_of": "W", "no_barrier": "The guest hardly rests at its start, as its path rises by under 0.05 eV, on the band or in the single points.", "no_binding": "The pair falls from its start with hardly any barrier, so that is no resting place.", "substitution_energy_eV": {"r²SCAN": 0.62, "PBEsol": 1.05, "RPBE": 0.79}, "in_r²SCAN": {"with_no_vacancy": {"distance_from_the_site_Å": 0.3, "neighbours": {"N": {"count": 4, "shortest_Å": 2.08, "mean_Å": 2.3}, "Si": {"count": 3, "shortest_Å": 2.78, "mean_Å": 2.95}, "W": {"count": 5, "shortest_Å": 2.64, "mean_Å": 2.9}}, "charge_e": 0.79, "volume_Å³": 6.7, "moment_μB": 0.0}, "at_the_start": {"neighbours": {"N": {"count": 4, "shortest_Å": 2.11, "mean_Å": 2.23}, "Si": {"count": 5, "shortest_Å": 2.9, "mean_Å": 3.08}, "W": {"count": 3, "shortest_Å": 2.93, "mean_Å": 3.1}}, "charge_e": 0.83, "volume_Å³": 7.3, "moment_μB": 0.0, "atoms_near": "N -0.19 1.84 1.01; N 1.62 -1.43 0.08; N -0.61 0.15 -2.13; N -0.65 -1.51 1.77; Si 1.33 2.47 0.76; W 0.65 -2.73 0.86; N 2.53 1.37 0.95; Si -1.58 2.60 0.58; Si -1.62 -2.64 0.01; Si 0.38 -0.94 -2.97; W -2.07 -0.28 2.38; Si 2.78 -1.06 -1.12; W -2.48 0.66 -1.89; N 2.06 -0.70 -2.62"}}}], "run_times": ["r²SCAN relaxations and elastic bands in our DFT code, for a hop into a vacancy, 4 runs (111 atoms): 37 to 59 s each on one H200.", "searches for lower electronic states, and single points in r²SCAN, PBEsol and RPBE, in our DFT code, 6 runs (111 to 112 atoms): 36 to 115 s each on one H200.", "a search for paths on the learned potential PET-MAD-S 1.6, 4 runs (111 atoms): 61 to 722 s each on 4 vCPUs (AMD EPYC, Intel Xeon).", "r²SCAN relaxations and elastic bands in our DFT code, for a hop into a vacancy, 4 runs (111 atoms): 36 to 72 s each on one H100.", "searches for lower electronic states, and single points in r²SCAN, PBEsol and RPBE, in our DFT code, 9 runs (111 to 112 atoms): 30 to 120 s each on one H100.", "r²SCAN relaxations in our DFT code, of a guest on the host's site, 4 runs (112 atoms): 129 to 164 s each on 8 vCPUs (AMD EPYC, Intel Xeon).", "r²SCAN relaxation of an element's crystal in our DFT code, 2 runs (1 atoms): 8 to 9 s each on 8 vCPUs (AMD EPYC).", "PBEsol relaxation of an element's crystal in our DFT code, 2 runs (1 atoms): 6 to 7 s each on 8 vCPUs (AMD EPYC).", "RPBE relaxation of an element's crystal in our DFT code, 2 runs (1 atoms): 7 to 8 s each on 8 vCPUs (AMD EPYC)."]}